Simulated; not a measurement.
{"material": "amorphous B₅₂P₂₂Al₁₈Li₈ oxide", "nominal_atomic_percent": {"Al": 6.82, "B": 19.7, "Li": 3.03, "O": 62.12, "P": 8.33}, "how_its_cells_were_made": "The learned potential PET-MAD-S 1.6 cooled 6 melts of about 100 atoms (starting temperature 3200 to 3900 K) at 88 to 110 K/ps, with its pressure corrected to DFT's, to 45% of their starting temperature, and then to 300 K in a few ps. VASP, in r²SCAN+rVV10 without spin, then relaxed each glass's atoms and volume at 0 K. Springs kept the hot anions from pairing. So fast a quench leaves more disorder than a real glass has, and the composition may really crystallise or unmix.", "cell": "Number 6 of 6. One cell's values scatter about the glass's.", "atoms_in_the_cell": {"Al": 7, "B": 20, "Li": 3, "O": 62, "P": 8}, "structure": {"method": "A learned potential's quench, last relaxed in r²SCAN+rVV10 by our DFT code.", "cubic_cell_side_angstrom": 10.734, "positions_angstrom": {"Al": [[9.82, 4.15, 9.45], [10.65, 6.65, 10.69], [4.37, 6.94, 8.25], [7.13, 2.93, 0.56], [0.28, 10.56, 6.64], [6.55, 9.22, 8.71], [4.47, 5.77, 3.08]], "B": [[3.7, 2.88, 5.93], [3.44, 1.38, 4.04], [6.22, 8.21, 6.46], [7.97, 9.46, 2.82], [2.48, 9.25, 8.19], [8.13, 0.6, 4.34], [4.23, 8.16, 4.89], [7.62, 7.38, 4.49], [6.09, 3.63, 6.25], [1.72, 4.56, 0.43], [3.93, 5.77, 0.16], [8.04, 10.09, 6.3], [5.07, 2.18, 2.34], [4.22, 10.27, 9.62], [5.94, 1.08, 9.43], [7.77, 5.65, 0.26], [0.26, 1.59, 8.69], [3.01, 4.87, 7.26], [9.71, 1.87, 1.43], [7.1, 3.08, 8.59]], "Li": [[0.48, 3.32, 6.61], [4.76, 7.93, 0.45], [1.84, 7.97, 6.44]], "O": [[1.69, 3.84, 1.63], [1.4, 9.54, 7.42], [4.74, 1.56, 3.48], [2.79, 3.63, 6.67], [3.31, 8.82, 1.26], [8.27, 3.59, 8.81], [6.96, 4.63, 0.51], [1.01, 9.57, 0.45], [9.34, 10.15, 6.52], [5.07, 9.21, 9.75], [4.51, 7.19, 4.03], [0.32, 1.46, 7.33], [7.19, 9.25, 6.98], [4.31, 6.11, 1.42], [0.08, 2.72, 9.36], [10.41, 3.64, 4.85], [7.31, 6.92, 0.72], [10.32, 0.7, 1.05], [3.05, 10.72, 3.68], [0.35, 7.03, 9.01], [5.88, 7.7, 7.78], [3.33, 1.68, 5.44], [8.81, 2.52, 0.72], [5.03, 8.75, 5.79], [7.94, 8.48, 3.75], [2.97, 10.18, 9.08], [4.69, 0.82, 9.88], [2.38, 2.24, 3.37], [6.73, 0.27, 8.76], [4.94, 3.42, 5.6], [1.95, 5.39, 8.0], [2.04, 1.19, 0.58], [0.51, 6.78, 6.48], [8.28, 3.83, 3.38], [0.88, 10.27, 4.93], [8.74, 1.8, 4.67], [1.36, 9.02, 2.87], [8.32, 0.02, 3.12], [0.5, 4.92, 10.68], [6.3, 3.12, 7.47], [6.44, 2.41, 9.69], [10.29, 4.93, 7.9], [7.14, 4.32, 5.57], [4.15, 5.55, 7.19], [2.89, 4.91, 10.6], [2.81, 8.61, 4.9], [9.01, 5.59, 10.4], [9.61, 7.93, 0.69], [7.87, 8.7, 9.79], [4.12, 3.07, 1.75], [7.39, 0.03, 5.29], [7.65, 9.25, 1.48], [3.19, 4.62, 3.48], [0.4, 0.4, 9.45], [1.29, 7.24, 1.06], [10.14, 2.35, 2.68], [6.01, 4.89, 3.37], [8.1, 6.14, 4.0], [6.27, 2.07, 1.77], [4.55, 6.44, 9.9], [6.93, 7.3, 5.61], [3.05, 8.04, 7.95]], "P": [[7.3, 4.82, 4.12], [8.15, 8.21, 0.43], [0.55, 6.1, 7.8], [2.03, 9.72, 4.13], [1.86, 8.62, 1.37], [9.51, 2.93, 3.95], [2.84, 3.44, 2.57], [0.88, 0.41, 0.2]]}}, "density": {"method": "The volume that VASP's r²SCAN+rVV10 gave after the learned potential's quench.", "known_error": "It was 4% from the measured density (root mean square) in 45 oxide glasses and dense films.", "g_per_cm3": 2.24}, "thermal_conductivity": {"method": "Calculated by the harmonic theory of Allen and Feldman, in r²SCAN+rVV10 without spin, by our plane-wave PAW DFT code. That relaxed the cell's atoms again at its volume, to 0.003 eV/Å, and found its force constants by perturbation theory, at 500 eV and Γ. They were interpolated to 4×4×4 wavevectors, with the long-ranged forces of the Born charges. A mode's diffusivity sums its couplings to the others by the heat flux, and we gave that sum's delta function a Gaussian's standard deviation of 1.8 meV, which is four spacings of the lower half of the modes. The modes have Bose–Einstein statistics, and the structure is frozen at every temperature. Anharmonicity, the long free paths of sound waves, any electrons' heat and a film's interfaces are left out.", "known_error": "It usually reads low, and it failed its check on films. For about 55 bulk oxide glasses at room temperature, it gave a median 0.8 of the measured value, and 0.65 to 1.1 for eight in ten. About a quarter of those were measured as diffusivities, which we multiplied by our own heat capacities. For 19 oxide and nitride films the median was 0.8 too, but that range was 0.5 to 1.6, and it predicted the changes between one laboratory's films no better than assuming none. In–Zn and In–Ga–Zn oxides read 0.45 to 0.75, and no oxide of Hf or Zr could be checked. Other temperatures are nearly unchecked, and the cold values can be much lower still, as Si₃N₄'s was at 100 K.", "at_300_k_w_per_m_k": 0.726, "along_x_y_and_z_at_300_k_w_per_m_k": [0.631, 0.804, 0.742], "by_temperature_w_per_m_k": {"100 K": 0.361, "150 K": 0.494, "200 K": 0.593, "250 K": 0.668, "300 K": 0.726, "400 K": 0.809, "500 K": 0.865, "600 K": 0.903}}, "dielectric_response": {"method": "Perturbation theory in r²SCAN+rVV10 by our DFT code, on a shifted 2×2×2 mesh, with the ions' part from the harmonic modes at Γ. One soft mode can dominate that part in a cell.", "known_error": "These weren't themselves checked against measurements. In 356 oxide cells both constants were a median 2% above those of a method in VASP, whose static constant erred by about 25% against measured oxides. That one was 1.6 to 1.8 times too high for five of nine films with much La or Zr, and only 0.4 to 0.6 of the four highest measured constants, those of Nb₂O₅, SrTa₂O₆, LaLuO₃ and a bismuth borate.", "electronic_dielectric_constant": 2.28, "static_dielectric_constant": 4.57, "mean_born_charges_e": {"Al": 2.88, "B": 2.26, "Li": 1.04, "O": -1.56, "P": 3.52}}, "run_times": ["r²SCAN+rVV10 relaxation, perturbation theory with a field and Allen–Feldman sums in our DFT code (100 atoms): 370 s on 16 vCPUs (AMD EPYC)."]}